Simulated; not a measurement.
{"material": "amorphous SiO₂/largely crystalline HfO₂ with an oxide layer of Ca, at 3.6×10¹⁴ cations/cm²", "family": "thinner and thicker dipole layers between amorphous silica and largely crystalline hafnia", "design": {"dopant": "Ca", "codopant": null, "share": 50, "cations": 4}, "added_cations_1e14_per_cm2": {"Ca": 3.63}, "method": "Learned potentials made this structure. NEP89 quenched the two films, and PET-MAD relaxed them, and then, with every mass set to 25 u, melted the middle of the stack at 5000 K, held it at 3200 K for 4.5 ps, cooled it to 1400 K in 9 ps and then to 100 K, and relaxed it. r²SCAN at 500 eV (PAW, Γ point, dipole correction) then relaxed it for up to 12 steps, towards 0.12 eV/Å. Atoms tagged 0 stayed where the potentials put them, and those tagged 2 moved as one body. The undoped stacks' and crystalline oxides' values were calculated beforehand in the DFT code, with the same PAW files. A threshold shift is the vacuum step of a blank, which is the same stack with a layer of HfO₂, less this stack's. The blank's layer has as many cations as this one. What HSE06 adds to the blank is taken from a blank with eight. No cell was tested for whether bonds still join the silica to the hafnia.", "check_against_measurements": "At this dose the method failed its check. With La, Al and Y, mean shifts from the blank were 0.165 V off, where predicting no shift gives 0.166, though the three came out in the measured order. From the stack with no layer, which wasn't the check's zero, they were 0.05 V off. The measured values were interpolated or scaled from other doses, and the other elements and quantities are unchecked at this one. No measured shift was compared for Ca.", "limits": "There is no silicon channel, gate metal or fixed charge, and the layer was put at the interface by hand. The potentials have no explicit long-range electrostatics. PET-MAD's energies favour large dipoles more than r²SCAN's do, so it probably exaggerates differences between layers. The slab's free faces can set its gap. The melt's height is fixed by an assumed volume for each oxide, which the added thickness mostly repeats.", "note": "This is one small glass. Its step scatters from glass to glass by 0.6 to 1.2 V, depending on the layer, so only the mean of many is a prediction. A state's shares are as the DFT code divides it among the atoms, and another division would give other shares.", "zero_of_the_shifts": "The blank only adds HfO₂ to HfO₂, which should shift nothing, yet its vacuum step lies 0.21 ± 0.05 V from that of the stack with no layer, for an unknown cause. So the zero of these shifts is unsure by about that much, and those from the blank were mostly more negative than the measured ones.", "threshold_shift_of_all_cells_V": {"mean": -0.455, "standard_error": 0.08, "cells": 128, "mean_from_the_stack_with_no_layer": -0.241}, "r2SCAN": {"vacuum_step_hafnia_less_silica_eV": -0.885, "slab_gap_eV": 4.133, "highest_filled_state_shares": {"O": 0.95, "Si": 0.0, "Hf": 0.05, "Ca": 0.0}, "lowest_empty_state_shares": {"O": 0.48, "Si": 0.02, "Hf": 0.45, "Ca": 0.05}, "threshold_shift_V": 0.193, "largest_force_left_eV_per_angstrom": 0.969, "dopants": {"Ca": {"effective_coordination_number": 4.55, "oxygen_bond_angstrom": 2.316, "share_of_its_oxygens_on_Si": 0.57, "share_of_its_oxygens_on_Hf": 0.71}}, "Si_O_Si_bridges": 41, "oxygens_on_one_Si": 14, "O_O_bonds": 0}, "structure_from_the_learned_potentials": {"cell_angstrom": [10.5, 10.5, 28.0], "elements": "O Si O O Si O O O O O O O Si Si O O Si Si O O Si O O O O O O Si Si O Si Si O Si Si Si O Si O O O Si Si O O O O O Si Si O O Si Si O O O O O O Si O O O O Si O O O O Si O O O O Hf O O Hf O O O O O O O Hf O O O O O O Hf O O O O Hf O O O Hf Hf O O Hf Hf O O O O O O O O Hf O Hf O Hf Hf O Hf O Hf O Hf O Hf Hf O Hf O O Hf O Hf Hf O O Hf O Hf O Ca Ca Ca O O Ca O", "tags": "11101010001001110000010010011111101100010101111100010010000101001011001012222211221111222121212211221211112221111112122212222121211121212221121111111111", "positions_angstrom": [[4.655, 7.925, 14.616], [6.028, 7.353, 13.941], [8.849, 0.008, 12.651], [10.174, 3.996, 5.465], [4.991, 0.234, 11.243], [6.128, 1.006, 5.943], [5.344, 1.444, 10.217], [4.032, 7.667, 8.567], [0.287, 7.834, 7.781], [8.171, 8.088, 8.131], [3.898, 0.578, 12.385], [9.475, 1.37, 5.857], [5.433, 10.312, 6.838], [3.395, 4.584, 9.803], [10.05, 8.831, 10.086], [0.824, 8.638, 12.534], [9.619, 8.668, 8.531], [2.504, 10.096, 7.099], [2.319, 4.42, 5.844], [2.261, 8.677, 6.297], [0.765, 8.012, 6.237], [6.842, 7.031, 10.172], [1.303, 0.606, 6.726], [10.314, 9.224, 5.626], [10.476, 6.617, 11.088], [5.412, 8.695, 6.52], [7.575, 3.194, 5.767], [1.163, 5.218, 14.062], [3.651, 0.81, 13.969], [4.67, 5.486, 10.327], [6.042, 5.947, 11.068], [7.864, 0.768, 11.677], [10.237, 4.172, 10.077], [4.936, 7.294, 7.262], [7.056, 3.724, 12.484], [0.649, 5.161, 10.983], [6.409, 2.52, 8.07], [6.594, 1.3, 9.131], [6.242, 6.45, 7.71], [3.29, 3.388, 10.91], [8.523, 5.543, 8.689], [0.657, 8.106, 11.047], [10.264, 0.127, 6.51], [7.914, 0.988, 10.033], [0.762, 4.657, 12.532], [2.441, 10.436, 14.624], [7.059, 4.682, 11.173], [5.698, 6.56, 12.537], [9.132, 2.937, 6.174], [0.816, 5.0, 6.098], [6.099, 10.469, 8.32], [2.034, 5.389, 10.168], [6.217, 2.586, 6.444], [9.75, 4.507, 8.563], [6.77, 7.552, 17.836], [9.269, 3.171, 7.778], [0.504, 5.069, 7.696], [4.152, 6.164, 6.386], [0.719, 6.55, 5.533], [4.433, 9.397, 10.524], [3.755, 4.588, 6.617], [0.655, 4.069, 15.064], [2.544, 9.824, 8.691], [3.454, 4.271, 8.18], [2.175, 8.034, 10.462], [7.463, 6.754, 8.702], [7.7, 2.275, 12.27], [6.407, 10.497, 12.007], [3.888, 0.28, 6.697], [4.923, 3.544, 6.118], [3.314, 8.716, 9.57], [9.679, 10.195, 7.973], [5.962, 2.267, 18.04], [2.726, 2.37, 20.515], [0.0, 2.362, 20.709], [4.13, 7.611, 21.005], [2.758, 0.613, 22.466], [8.01, 0.614, 22.466], [10.227, 3.944, 16.853], [1.763, 7.7, 17.62], [10.494, 5.858, 20.714], [8.004, 4.112, 22.48], [0.938, 5.286, 17.683], [9.018, 4.063, 18.78], [2.79, 5.339, 13.791], [3.91, 5.724, 16.793], [9.377, 4.108, 21.005], [2.754, 4.11, 22.475], [0.319, 0.607, 22.524], [2.969, 2.309, 14.054], [2.717, 5.856, 20.518], [7.871, 4.438, 13.669], [7.967, 5.856, 20.519], [7.916, 5.997, 18.43], [7.977, 2.372, 20.519], [0.0, 9.356, 20.706], [9.03, 0.753, 18.863], [4.35, 9.185, 16.894], [1.468, 2.361, 22.097], [8.007, 7.609, 22.47], [4.986, 0.647, 14.862], [5.565, 7.616, 22.535], [7.281, 4.529, 15.544], [1.875, 1.311, 16.185], [8.39, 3.022, 16.44], [5.608, 3.582, 15.449], [4.13, 4.112, 21.004], [6.719, 2.364, 22.102], [5.246, 9.361, 20.713], [3.573, 2.102, 16.78], [7.027, 0.22, 16.747], [7.212, 8.405, 13.829], [9.434, 7.398, 18.65], [3.769, 4.258, 18.912], [8.936, 5.711, 16.575], [0.315, 7.61, 22.53], [3.579, 3.742, 12.84], [5.57, 0.612, 22.527], [9.382, 7.607, 21.002], [5.563, 4.112, 22.533], [10.486, 7.204, 16.813], [4.136, 0.614, 21.001], [2.755, 7.609, 22.472], [6.714, 5.862, 22.105], [5.251, 2.365, 20.712], [7.961, 2.266, 18.346], [5.243, 5.864, 20.718], [2.937, 9.29, 18.421], [2.724, 9.36, 20.516], [2.676, 5.912, 18.434], [5.135, 0.615, 17.033], [1.694, 10.359, 17.371], [1.466, 9.357, 22.097], [0.456, 2.196, 17.113], [7.976, 9.36, 20.517], [4.774, 3.752, 17.252], [0.312, 4.108, 22.531], [9.387, 0.609, 20.999], [6.717, 9.361, 22.099], [4.185, 0.335, 18.844], [0.686, 6.667, 14.703], [1.463, 5.856, 22.101], [6.393, 6.382, 15.242], [5.134, 7.331, 16.714], [9.64, 8.732, 16.031], [8.315, 9.354, 17.982], [2.471, 8.168, 14.027], [9.455, 8.537, 13.736], [6.491, 4.868, 17.59], [5.473, 3.562, 12.816], [7.123, 0.084, 14.422], [4.007, 7.491, 18.848]]}, "structure_after_r2SCAN": {"cell_angstrom": [10.5, 10.5, 28.0], "elements": "O Si O O Si O O O O O O O Si Si O O Si Si O O Si O O O O O O Si Si O Si Si O Si Si Si O Si O O O Si Si O O O O O Si Si O O Si Si O O O O O O Si O O O O Si O O O O Si O O O O Hf O O Hf O O O O O O O Hf O O O O O O Hf O O O O Hf O O O Hf Hf O O Hf Hf O O O O O O O O Hf O Hf O Hf Hf O Hf O Hf O Hf O Hf Hf O Hf O O Hf O Hf Hf O O Hf O Hf O Ca Ca Ca O O Ca O", "tags": "11101010001001110000010010011111101100010101111100010010000101001011001012222211221111222121212211221211112221111112122212222121211121212221121111111111", "positions_angstrom": [[4.198, 7.702, 14.359], [5.595, 7.192, 13.723], [8.689, -0.178, 12.655], [10.174, 3.996, 5.465], [4.945, 0.274, 11.16], [6.128, 1.006, 5.943], [5.302, 1.475, 10.137], [4.032, 7.667, 8.567], [0.287, 7.834, 7.781], [8.171, 8.088, 8.131], [3.686, 0.464, 12.144], [9.475, 1.37, 5.857], [5.433, 10.312, 6.838], [3.479, 4.542, 9.825], [10.049, 8.803, 10.088], [0.602, 8.42, 12.541], [9.619, 8.668, 8.531], [2.504, 10.096, 7.099], [2.319, 4.42, 5.844], [2.261, 8.677, 6.297], [0.765, 8.012, 6.237], [6.917, 6.96, 10.234], [1.303, 0.606, 6.726], [10.314, 9.224, 5.626], [10.508, 6.525, 10.896], [5.412, 8.695, 6.52], [7.575, 3.194, 5.767], [0.966, 4.892, 13.979], [3.333, 0.718, 13.681], [4.73, 5.578, 9.988], [5.998, 5.815, 10.936], [7.883, 0.775, 11.677], [10.212, 4.068, 10.037], [4.936, 7.294, 7.262], [7.246, 3.613, 12.379], [0.621, 5.038, 10.953], [6.409, 2.52, 8.07], [6.594, 1.3, 9.131], [6.242, 6.45, 7.71], [3.695, 3.533, 11.098], [8.523, 5.543, 8.689], [0.654, 8.015, 11.006], [10.264, 0.127, 6.51], [7.885, 0.904, 10.026], [0.451, 4.52, 12.475], [2.061, 10.412, 14.259], [6.95, 4.5, 11.041], [5.399, 6.156, 12.44], [9.132, 2.937, 6.174], [0.816, 5.0, 6.098], [6.099, 10.469, 8.32], [2.053, 5.206, 10.229], [6.217, 2.586, 6.444], [9.75, 4.507, 8.563], [6.197, 7.306, 17.661], [9.269, 3.171, 7.778], [0.504, 5.069, 7.696], [4.152, 6.164, 6.386], [0.719, 6.55, 5.533], [4.56, 9.368, 10.433], [3.755, 4.588, 6.617], [0.578, 3.624, 14.957], [2.544, 9.824, 8.691], [3.454, 4.271, 8.18], [2.209, 8.06, 10.514], [7.463, 6.754, 8.702], [8.174, 2.32, 12.124], [6.319, 10.761, 12.057], [3.888, 0.28, 6.697], [4.923, 3.544, 6.118], [3.338, 8.722, 9.571], [9.679, 10.195, 7.973], [5.348, 2.16, 17.68], [2.097, 2.096, 20.167], [-0.628, 2.088, 20.362], [3.502, 7.337, 20.657], [2.13, 0.339, 22.118], [7.381, 0.34, 22.118], [9.645, 3.65, 16.511], [1.12, 7.528, 17.292], [9.865, 5.584, 20.366], [7.375, 3.838, 22.133], [0.293, 5.025, 17.4], [8.406, 3.746, 18.395], [2.556, 5.151, 13.73], [3.273, 5.585, 16.507], [8.748, 3.835, 20.657], [2.125, 3.836, 22.128], [-0.309, 0.333, 22.177], [2.752, 2.24, 13.739], [2.089, 5.582, 20.17], [7.913, 4.562, 13.524], [7.339, 5.582, 20.172], [7.355, 5.702, 18.101], [7.348, 2.098, 20.172], [-0.628, 9.082, 20.358], [8.478, 0.467, 18.552], [3.832, 8.958, 16.594], [0.839, 2.087, 21.749], [7.378, 7.335, 22.122], [4.624, 0.496, 14.646], [4.937, 7.342, 22.187], [6.726, 4.352, 15.139], [1.307, 1.318, 15.699], [7.734, 2.788, 16.012], [4.75, 3.829, 14.999], [3.501, 3.839, 20.657], [6.09, 2.09, 21.754], [4.618, 9.087, 20.365], [3.021, 1.968, 16.431], [6.513, 0.155, 16.678], [6.689, 8.307, 13.444], [8.835, 7.108, 18.325], [3.109, 4.042, 18.553], [8.352, 5.406, 16.228], [-0.313, 7.336, 22.182], [3.889, 3.751, 13.11], [4.941, 0.339, 22.18], [8.753, 7.333, 20.654], [4.934, 3.838, 22.186], [9.871, 6.915, 16.464], [3.507, 0.34, 20.653], [2.126, 7.335, 22.124], [6.085, 5.588, 21.757], [4.622, 2.091, 20.364], [7.364, 1.916, 17.947], [4.615, 5.59, 20.371], [2.325, 9.096, 18.044], [2.096, 9.086, 20.169], [2.021, 5.722, 18.113], [4.536, 0.454, 16.773], [1.34, 10.251, 16.818], [0.838, 9.083, 21.749], [-0.256, 1.85, 16.752], [7.348, 9.086, 20.17], [4.146, 3.626, 16.95], [-0.316, 3.834, 22.183], [8.758, 0.335, 20.652], [6.088, 9.087, 21.751], [3.562, 0.131, 18.523], [0.317, 6.266, 14.646], [0.834, 5.582, 21.753], [6.034, 6.309, 15.049], [4.612, 7.091, 16.499], [8.994, 8.403, 15.626], [7.731, 9.068, 17.742], [1.986, 8.098, 14.236], [8.974, 8.16, 13.292], [5.888, 4.706, 17.157], [5.823, 3.088, 12.964], [6.856, -0.119, 14.345], [3.382, 7.28, 18.511]]}, "run_times": ["melt and quench of 2 cells with the learned potential PET-MAD, 64 runs (152 atoms): 1,801 to 5,402 s each on 4 vCPUs (AMD EPYC, Intel Xeon).", "r²SCAN relaxation, 128 runs (152 atoms): 85 to 883 s each on 16 vCPUs (AMD EPYC, Intel Xeon).", "HSE06 single point, 4 runs (152 atoms): 352 to 643 s each on 16 vCPUs (AMD EPYC, Intel Xeon)."]}